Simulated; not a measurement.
{"formula": "V6GaSn", "space_group": "Amm2", "property": "orbital make-up of the electronic states", "method": {"name": "r²SCAN, with Löwdin's projections of the states", "program": "our DFT code", "known_error": "In our tests on 61 crystals, our DFT code and VASP agreed within 0.05 eV on a centre and 1 point on a share nine times in ten, but another choice of orbitals often changes a share by 10 to 60% of itself, and typically moves a centre by 0.1 eV, or by 0.3 for an early metal's d and 0.7 for a metal's p."}, "notes": ["Our DFT code projects the states on free atoms' orbitals, made orthogonal by Löwdin's method, and our own script averages over energy, so counts and shares are approximate.", "A shell's centre is the mean energy of the middle 80% of its filled states, over all its element's atoms, and its marks are the means around their 10% and 90% points. Its count includes its share of the bonds, so a formally empty shell has one too.", "Energies are from the Fermi level, and states are counted down to −17 eV. A shell may have gaps between its marks, so its centre is a mean and needn't be a level. Weight in a distant band can pull a mark far out, and the centre too.", "Densities of states are of both spins, and are converged to about 5%, except beside narrow peaks and in dips. Those at the Fermi level are averaged over about 0.1 eV, so beside a steep edge they take in its tail.", "The rest of the states lies in shells that aren't named, such as most elements' outer s, or in no orbital, as between the atoms. Most metals' empty p shells aren't projected on, so their neighbours' counts and shares take in part of that weight.", "These states are calculated without spin–orbit coupling, which would split Sn 5p.", "The remaining notes are on the crystal's structure and ground state.", "r²SCAN can give a metal moments that are too large, or that the real one lacks, and can choose the wrong order.", "r²SCAN's large moments on V made several metals' volumes over 5% too large in our tests."], "values": {"filled_shells": {"V 3d": {"electrons_per_atom": 4.0, "centre_eV": -1.79, "lower_mark_eV": -3.6, "upper_mark_eV": -0.6}, "Ga 4s": {"electrons_per_atom": 1.2, "centre_eV": -7.12, "lower_mark_eV": -8.3, "upper_mark_eV": -4.1}, "Ga 4p": {"electrons_per_atom": 2.8, "centre_eV": -2.92, "lower_mark_eV": -5.5, "upper_mark_eV": -1.0}, "Sn 5s": {"electrons_per_atom": 1.3, "centre_eV": -8.76, "lower_mark_eV": -9.8, "upper_mark_eV": -5.3}, "Sn 5p": {"electrons_per_atom": 3.2, "centre_eV": -3.63, "lower_mark_eV": -5.7, "upper_mark_eV": -1.4}}, "states_at_the_fermi_level_per_eV_per_atom": 0.72, "mean_states_per_eV_per_atom_in_ranges_from_the_fermi_level": {"−1.5 to 0 eV": 0.98, "−0.3 to 0 eV": 0.49, "0 to 0.3 eV": 0.71, "0 to 1.5 eV": 1.07}, "shares_at_the_fermi_level_percent": {"V 3d": 92, "Ga 4p": 2, "Sn 5p": 2, "the rest": 4}, "states_at_the_fermi_level_per_eV_per_atom_of_its_element": {"V 3d": 0.88, "Ga 4s": 0.007, "Ga 4p": 0.12, "Sn 5s": 0.007, "Sn 5p": 0.089}}, "structure": {"cell": {"a": 4.384, "b": 5.94, "c": 9.039}, "sites": [["V", "2a", 0, 0, 0], ["V", "2b", 0.5, 0, 0.262], ["V", "4d", 0, 0.2316, 0.2335], ["V", "4e", 0.5, 0.2515, 0.5253], ["Ga", "2a", 0, 0, 0.4819], ["Sn", "2b", 0.5, 0, 0.7784]], "relaxed_in": "r²SCAN", "starting_structure": "a calculated one from the Alexandria database"}, "ground_state": {"method": "r²SCAN", "program": "our DFT code", "energy_above_hull_meV_per_atom": 30, "magnetic_order": "antiferromagnetic"}, "notes_on_the_results": {"notes": ["Within 1.5 eV of the Fermi level the density of states, per eV and atom and averaged over about 0.1 eV, is highest (1.82) at −1.30 eV. It stays above half of that from −1.93 to −0.63 eV, which reaches beyond those 1.5 eV. Within 1.5 eV of the Fermi level it is lowest (0.25) at −0.30 eV."]}, "run_times": {"this_property": ["Our DFT code, r²SCAN single point with density of states (16 atoms, 192 k-points, 1,320-point k-mesh for the density of states, spin-polarised): 3.3 min on 16 vCPUs (AMD EPYC)."]}}